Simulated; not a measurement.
{"formula": "Nd2(C3H2O6)3·6H2O", "space_group": "R32", "property": "band gap under pressure", "method": {"name": "r²SCAN+rVV10, from cells of slightly less and more volume with the shape and atoms relaxed, at 0 K", "program": "our DFT code", "known_error": "In our tests of r²SCAN on nine mostly stiff crystals without moments, the gap's dE/d ln V was on average 1.0 eV from the measured one and its dE/dP 7 meV per GPa, though a soft crystal's error per GPa can be many times that; none of those tests used our PAW files with 4f in the core."}, "notes": ["Its molecules, chains or layers are only weakly bound to one another, so the modulus, and any slope per GPa, is rough.", "With 4f held in the core, the band edges are those of the other electrons, and the real crystal may have a 4f level between them.", "The remaining notes are on the crystal's structure and ground state.", "Nd is calculated as trivalent, with its 4f electrons held in the core, so their moment and levels are left out. Its PAW file is pslibrary's, regenerated with an added f projector that was set by agreement with VASP.", "The gap in r²SCAN+rVV10 is usually too narrow, but the 4f levels that are left out, above all Pr's and Tb's, can really lie inside a wide gap, and make the real one narrower still."], "values": {"gap_slope_with_pressure_meV_per_GPa": -48.1, "gap_slope_with_log_volume_eV": 1.86, "least_direct_gap_slope_with_log_volume_eV": 1.93, "hydrostatic_bulk_modulus_GPa": 38.6}, "structure": {"cell": {"a": 9.672, "c": 20.684}, "sites": [["Nd", "6c", 0, 0, 0.2307], ["H", "18f", 0.0261, 0.8333, 0.6457], ["H", "18f", 0.089, 0.8424, 0.873], ["H", "18f", 0.0706, 0.5682, 0.7875], ["C", "9d", 0.4637, 0, 0], ["C", "18f", 0.0215, 0.3095, 0.3929], ["O", "18f", 0.0112, 0.8289, 0.1477], ["O", "18f", 0.0362, 0.2727, 0.7608], ["O", "18f", 0.0578, 0.4912, 0.2661], ["O", "18f", 0.0561, 0.8566, 0.3191]], "relaxed_in": "r²SCAN+rVV10", "starting_structure": "a measured one from the Crystallography Open Database"}, "ground_state": {"method": "r²SCAN+rVV10", "program": "our DFT code", "energy_above_hull_meV_per_atom": 69, "band_gap_eV": 4.54, "magnetic_order_without_4f_moments": "none"}, "notes_on_the_results": {"notes": ["With 2% less and more volume (steps of 0.02 in ln V), and the shape and atoms relaxed, the pressure changes by +0.78 and −0.77 GPa, which is a bulk modulus of 38.6 GPa. Each 1% of volume changes a by 0.18% and c by 0.64%.", "The r²SCAN+rVV10 gap changes by −36 meV when squeezed and by +39 meV when stretched, so dE/d ln V is 1.86 eV and dE/dP is −48.1 meV per GPa.", "The least direct gap changes by −36 meV when squeezed and by +41 meV when stretched, so its dE/d ln V is 1.93 eV and its dE/dP is −49.9 meV per GPa."]}, "run_times": {"this_property": ["Our DFT code, r²SCAN+rVV10 relaxation in a fixed cell, 7 runs (53 atoms, 80 k-points): from 27 s (2 steps) to 74 s (9 steps) on 16 vCPUs (AMD EPYC), summing to 6.4 min.", "Our DFT code, r²SCAN+rVV10 single point with band energies, 3 runs (53 atoms, 3×3×3 k-mesh, bands at 28 k-points): 18 to 29 s each on 16 vCPUs (AMD EPYC), summing to 70 s.", "Together these used 2.0 vCPU-hours."]}}